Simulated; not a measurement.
{"formula": "SrLa4Y3Se8", "space_group": "R-3m", "property": "optical response and colour of a metal", "method": {"name": "r²SCAN+rVV10", "program": "dft", "known_error": "In our tests on 21 metals, its reflectance near 633 nm missed the measured one by 4 percentage points in the median, but by 19 to 28 in copper, TiN and AuAl₂, and in an earlier test by 38 in VN."}, "notes": ["The spectrum is that of independent particles, without local fields or spin–orbit coupling. The free electrons' damping isn't calculated, but taken as 0.1 eV. The transitions between bands are smeared by 0.1 eV, and their lifetimes, which would smooth peaks and dips, are left out.", "A reflectance is a flat surface's at normal incidence, and the colour is that of its mirror reflection in daylight. They and ε are means over polarisations. The film is free-standing and has that mean ε, and the sunlight is AM1.5G. The sphere is far smaller than the wavelength, and a value for a range is a mean over photon energy. The dip is the lowest clear local minimum from 390 to 750 nm, and its place is only rough.", "r²SCAN+rVV10 misplaces the f levels of La, so the transitions from or to them are unreliable.", "The lowest plasmon is taken as the first energy at which ε₁ rises through zero with an ε₂ under 2, or under 5 if that zero is sharp. The strongest peak of energy loss can lie far higher. Over 8 eV ε₁ often grazes zero, so the plasmon can be many eV wide, and another zero could have counted. Its energy hasn't been tested against measurement."], "structure": {"cell": {"a": 8.393, "c": 20.836}, "sites": [["Sr", "3a", 0, 0, 0], ["La", "3b", 0, 0, 0.5], ["La", "9d", 0.5, 0, 0.5], ["Y", "9e", 0.5, 0, 0], ["Se", "6c", 0, 0, 0.2564], ["Se", "18h", 0.1626, 0.8374, 0.5881]], "relaxed_in": "r²SCAN+rVV10", "starting_structure": "a calculated one from the Alexandria database"}, "values": {"unscreened_plasma_energy_of_free_electrons_eV": 4.44, "polarisation_of_plasmon_and_onset": "none, as they are those of the mean ε", "lowest_plasmon_eV": 11.5, "interband_onset_eV": null, "reflectance_percent": {"450 nm": 9, "550 nm": 30, "633 nm": 41, "650 nm": 45}, "permittivity_at_633_nm": {"ε1": -1.6, "ε2": 3.1}, "dip_in_reflectance": {"wavelength_nm": 420, "reflectance_percent": 6}, "interband_ε2": {"0.5 eV": 20, "0.75 eV": 5.4, "1 eV": 2.6, "1.25 eV": 1.9, "1.5 eV": 1.8, "2 eV": 2.9, "3 eV": 1.1, "5 eV": 6.6}, "plasmonic_quality_−ε1/ε2_at_633_nm": 0.53, "colour_CIELAB": {"L*": 62, "a*": 1, "b*": 38, "C*": 38}, "sunlight_absorbed_by_an_opaque_piece_percent": 42, "daylight_through_a_10_nm_film_percent": 74, "width_of_hyperbolic_range_eV": 0.0, "absorption_of_a_small_sphere_in_water_um2_per_um3": {"400 to 700 nm": 34, "700 to 1350 nm": 20}, "mean_interband_ε2_from_800_to_2500_nm": 4.5}, "ground_state": {"method": "r²SCAN+rVV10", "program": "dft", "energy_above_hull_meV_per_atom": 26, "magnetic_order": "none"}, "notes_on_the_results": {"notes": ["The free electrons' plasma energy is 4.44 eV (4.4 across c and 4.5 along c). The mean ε₁ first rises through zero at 2.49 eV, but with an ε₂ of 2.2 that is too damped to count as a plasmon. With such a loss a zero counts only if its width is under a fifth of its energy, and this one's width is 1.24 eV. The lowest zero that is sharp, or has little loss, is the plasmon at 11.50 eV.", "Up to 8 eV, the mean ε₂ of the transitions between bands has local peaks of 2.9 at 2.1 eV and 8.3 at 6.0 eV. It is already over 1 at 0.3 eV, the lowest energy that is looked at, so no onset is given. But it falls under 1 higher up. Counting only energies below 5 eV, it stays there longest from 3.08 eV, and that stretch ends at 3.37 eV. A clear window, in which it stays under 1 just above the plasmon, is looked for only where the plasmon lies under 5 eV.", "At 633 nm, depending on the polarisation, it reflects 40% across c and 43% along c, a contrast of 3 points.", "Between 0.5 and 5 eV, a small sphere of it in water absorbs with its most prominent peak at 1.76 eV, where its cross-section for each volume is 77 μm² per μm³ and ε is −3.7 + 1.8i for the polarisation that absorbs most. The sphere's plasmon needs ε₁ near −3.5 and a small ε₂.", "From 2.32 eV to 2.55 eV, ε₁ is negative for one polarisation and positive for another, and that is the widest of several such stretches. But to count as hyperbolic it has to be larger in size than ε₂ in both, and no such range is 0.05 eV wide. Within that stretch it comes nearest at 2.45 eV, where ε is −0.43 + 2.5i across c and 0.39 + 2.1i along c."]}, "run_times": {"this_property": ["r²SCAN+rVV10 single point with independent-particle optics (16 atoms, 196 k-points, 294 bands, k·p interpolation between the k-points): 2.6 min on 16 vCPUs (Intel Xeon)."]}}